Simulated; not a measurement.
{"formula": "VN", "space_group": "Fm-3m", "property": "the elastic constants, and the bulk, shear and Young's moduli", "method": {"name": "small strains, starting from the crystal as relaxed in rVV10", "program": "VASP 6.6.1", "run_in": "rVV10", "as_run": ["VASP strained the relaxed crystal, in rVV10."], "in_general": "The cell is strained slightly along each independent direction, its atoms are relaxed, and the elastic constants are read from the stresses, in the ground state's own method and magnetic order. The moduli are Hill's means for a dense polycrystal at 0 K. They say how a perfect crystal gives at first, and nothing of when it yields or breaks. Our DFT code, VASP or ABINIT gives the forces and stresses, and our own scripts fit the constants to them. Outside our DFT code they also relax the atoms, and they correct VASP's stress for its cutoff."}, "notes": ["VASP strained the relaxed crystal, in rVV10."], "values": {"bulk_modulus_in_GPa": 275, "shear_modulus_in_GPa": 141, "Young's_modulus_in_GPa": 362}, "structure": {"cell": {"a": 4.157}, "sites": [["V", "4a", 0, 0, 0], ["N", "4b", 0.5, 0.5, 0.5]], "relaxed_in": "rVV10", "starting_structure": "a measured one from the Crystallography Open Database"}, "notes_on_the_results": {"notes": ["Elastic constants in GPa (atoms relaxed under strains of about 2%, averaged over magnetic domains): C₁₁ = 521, C₁₂ = 152, C₄₄ = 118.", "A polycrystal, by Hill's mean: bulk modulus 275 GPa, shear modulus 141 GPa, Young's modulus 362 GPa, Poisson's ratio 0.28."]}, "run_times": {"this_calculation": ["The learned potential PET-OMat, finite-difference Hessian to precondition DFT's relaxation, 6 runs (4 atoms): 1 s each on 4 vCPUs (AMD EPYC), summing to 6 s.", "VASP, rVV10 relaxation in a fixed cell for the elastic constants, 6 runs (4 atoms, 11,250 k-points, spin-polarised, 1 step): 4.3 to 60 min each on 16 vCPUs, summing to 2.5 h.", "Together these used 40 vCPU-hours."]}}